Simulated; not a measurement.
{"formula": "MgWO4", "space_group": "P2/c", "property": "how the gap and the moments change with volume and pressure", "method": {"name": "a calculation under pressure, starting from the crystal as relaxed in optB88-vdW", "program": "VASP 6.6.1", "run_in": "optB88-vdW", "as_run": ["VASP calculated the response to pressure, in optB88-vdW."], "in_general": "The crystal is held at 2% less and more volume, or 1% if its gap is narrow, with its shape and atoms relaxed, in the ground state's own method and magnetic order. The gap is that method's own, and not a hybrid's. No slope counts where the two sides differ widely, as when another band edge or spin state takes over. Our DFT code or VASP gives each cell's forces, stress, moments and levels. Our DFT code relaxes the atoms, and our own scripts do so for VASP, whose stress they correct for its cutoff. They also choose the cells and take differences."}, "values": {"gap's_slope_with_the_logarithm_of_the_volume_in_eV": -0.99, "gap's_slope_with_pressure_in_meV_per_GPa": 7.0, "least_direct_gap's_slope_with_the_logarithm_of_the_volume_in_eV": -1.2, "growth_of_the_moments_for_1%_more_volume_in_%": null, "bulk_modulus_under_hydrostatic_pressure_in_GPa": 142}, "structure": {"cell": {"a": 4.703, "b": 5.721, "c": 4.958, "beta": 90.52}, "sites": [["Mg", "2e", 0, 0.171, 0.25], ["W", "2f", 0.5, 0.6817, 0.25], ["O", "4g", 0.2423, 0.1225, 0.5992], ["O", "4g", 0.2832, 0.3923, 0.0642]], "relaxed_in": "optB88-vdW", "starting_structure": "a measured one from the Crystallography Open Database"}, "notes_on_the_results": {"notes": ["VASP calculated the response to pressure, in optB88-vdW.", "Under pressure: with 2% less and more volume (steps of 0.02 in ln V), and the shape and atoms relaxed, the pressure changes by +2.98 and −2.68 GPa, which is a bulk modulus of 142 GPa. Each 1% of volume changes a by 0.36%, b by 0.37% and c by 0.26%.", "The optB88-vdW gap changes by +21 meV when squeezed and by −19 meV when stretched, so dE/d ln V is −0.99 eV and dE/dP is 7.0 meV per GPa.", "The least direct gap changes by +25 meV when squeezed and by −23 meV when stretched, so its dE/d ln V is −1.20 eV and its dE/dP is 8.5 meV per GPa."]}, "run_times": {"this_calculation": ["The learned potential PET-OMat, finite-difference Hessian to precondition DFT's relaxation, 7 runs (12 atoms): 11 to 14 s each on 4 vCPUs (AMD EPYC), summing to 85 s.", "VASP, optB88-vdW relaxation in a fixed cell, 7 runs (12 atoms, 300 k-points): from 7.3 min (4 steps) to 31 min (3 steps) on 16 vCPUs, summing to 91 min.", "VASP, optB88-vdW single point with band energies, 3 runs (12 atoms, 72 k-points, bands at 97 k-points): 2.0 to 4.1 min each on 16 vCPUs, summing to 8.4 min.", "Together these used 27 vCPU-hours."]}}